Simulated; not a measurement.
{"series": "On amorphous HfF₄, one Hf atom takes one Br after another", "what_changes": "their number", "about": "These values are gathered from the members' own records, and the series may have further members that aren't given here. A pair of members is compared in the methods that have both. The methods disagree on it if two put it in opposite orders, each by more than any stated margin, and it's otherwise too close to tell if one is within that margin. Signs are counted likewise. A percentage is null where the mean size is within the margin. Agreement between methods doesn't show that they're right.", "quantities": [{"quantity": "the energy to take up the last ligand from its acid, in eV", "methods_and_checks": ["A model of a step in thermal atomic layer etching. Materials and reagents are varied systematically, so this pair needn't be a known or workable etch. Each value is the energy of its equation's right side less the left, so a large positive one is a very unfavourable step. What isn't in square brackets is a gas. Each gas is the one written molecule, though some would condense or form dimers, as those of Al and Ga do strongly. Plane-wave PAW DFT, with no zero-point terms. Learned potentials proposed the structures, r²SCAN+rVV10 converged them, and any other method is a single point on those. RPBE has no dispersion term, so can put a state that dispersion binds, as it does a large adsorbed molecule, far too high. This sort missed our check against the temperatures at which chlorosilanes and TiCl₄ begin to etch fluoride powders, which tests only an order. Over 17 cases, the energy of an atom's whole removal from one flat face in r²SCAN+rVV10 put 28 of 38 like pairs (74%) in the measured order, where the mark was 75% and chance gives 50%. Those cases rest on seven slabs, and no other ligand or sort of surface was tested. With two or more ligands on the atom, one search alone can miss a far lower form. "], "members": [{"member": "1", "note": "[surface] + HBr → [Hf with 1 Br] + HF. Its own record lists a doubt.", "r²SCAN+rVV10": 0.17, "HSE06-D3(BJ)": 0.06, "rev-vdW-DF2": 0.22, "ωB97M-V": 0.17}, {"member": "2", "note": "[Hf with 1 Br] + HBr → [Hf with 2 Br] + HF. Its own record lists a doubt.", "r²SCAN+rVV10": 0.27, "HSE06-D3(BJ)": 0.13, "rev-vdW-DF2": 0.3, "RPBE": 0.5, "ωB97M-V": 0.25}, {"member": "3", "note": "[Hf with 2 Br] + HBr → [Hf with 3 Br] + HF. By a learned potential, the surface with 3 Br on its Hf atom and 3 F fewer is metastable by about 0.3 eV. Its own record lists a doubt.", "r²SCAN+rVV10": 0.46, "HSE06-D3(BJ)": 0.29, "rev-vdW-DF2": 0.45, "RPBE": 0.63, "ωB97M-V": 0.44}, {"member": "4", "note": "[Hf with 3 Br] + HBr → [Hf with 4 Br] + HF. By a learned potential, the surface with 4 Br on its Hf atom and 4 F fewer is metastable by about 0.7 eV. Its own record lists a doubt.", "r²SCAN+rVV10": 0.91, "HSE06-D3(BJ)": 0.72, "RPBE": 0.96, "ωB97M-V": 0.87}]}, {"quantity": "the energy for the atom to leave with its ligands, in eV", "methods_and_checks": ["A model of a step in thermal atomic layer etching. Materials and reagents are varied systematically, so this pair needn't be a known or workable etch. Each value is the energy of its equation's right side less the left, so a large positive one is a very unfavourable step. What isn't in square brackets is a gas. Each gas is the one written molecule, though some would condense or form dimers, as those of Al and Ga do strongly. Plane-wave PAW DFT, with no zero-point terms. Learned potentials proposed the structures, r²SCAN+rVV10 converged them, and any other method is a single point on those. RPBE has no dispersion term, so can put a state that dispersion binds, as it does a large adsorbed molecule, far too high. This sort missed our check against the temperatures at which chlorosilanes and TiCl₄ begin to etch fluoride powders, which tests only an order. Over 17 cases, the energy of an atom's whole removal from one flat face in r²SCAN+rVV10 put 28 of 38 like pairs (74%) in the measured order, where the mark was 75% and chance gives 50%. Those cases rest on seven slabs, and no other ligand or sort of surface was tested. With two or more ligands on the atom, one search alone can miss a far lower form. "], "members": [{"member": "1", "note": "[Hf with 1 Br] → [vacancy] + HfF₃Br. Its own record lists a doubt.", "r²SCAN+rVV10": 3.0, "HSE06-D3(BJ)": 2.77, "rev-vdW-DF2": 2.22, "ωB97M-V": 3.06}, {"member": "2", "note": "[Hf with 2 Br] → [vacancy] + HfF₂Br₂. Its own record lists a doubt.", "r²SCAN+rVV10": 2.92, "HSE06-D3(BJ)": 2.75, "rev-vdW-DF2": 2.15, "ωB97M-V": 3.01}, {"member": "3", "note": "[Hf with 3 Br] → [vacancy] + HfFBr₃. By a learned potential, the surface with 3 Br on its Hf atom and 3 F fewer is metastable by about 0.3 eV. Its own record lists a doubt.", "r²SCAN+rVV10": 2.65, "HSE06-D3(BJ)": 2.56, "rev-vdW-DF2": 1.91, "ωB97M-V": 2.77}, {"member": "4", "note": "[Hf with 4 Br] → [vacancy] + HfBr₄. By a learned potential, the surface with 4 Br on its Hf atom and 4 F fewer is metastable by about 0.7 eV. Its own record lists a doubt.", "r²SCAN+rVV10": 1.94, "HSE06-D3(BJ)": 1.94, "rev-vdW-DF2": 1.3, "ωB97M-V": 2.09}]}, {"quantity": "the energy of the whole removal from this site, in eV", "methods_and_checks": ["A model of a step in thermal atomic layer etching. Materials and reagents are varied systematically, so this pair needn't be a known or workable etch. Each value is the energy of its equation's right side less the left, so a large positive one is a very unfavourable step. What isn't in square brackets is a gas. Each gas is the one written molecule, though some would condense or form dimers, as those of Al and Ga do strongly. Plane-wave PAW DFT, with no zero-point terms. Learned potentials proposed the structures, r²SCAN+rVV10 converged them, and any other method is a single point on those. RPBE has no dispersion term, so can put a state that dispersion binds, as it does a large adsorbed molecule, far too high. This sort missed our check against the temperatures at which chlorosilanes and TiCl₄ begin to etch fluoride powders, which tests only an order. Over 17 cases, the energy of an atom's whole removal from one flat face in r²SCAN+rVV10 put 28 of 38 like pairs (74%) in the measured order, where the mark was 75% and chance gives 50%. Those cases rest on seven slabs, and no other ligand or sort of surface was tested. With two or more ligands on the atom, one search alone can miss a far lower form. "], "members": [{"member": "1", "note": "[surface] + HBr → [vacancy] + HfF₃Br + HF. Its own record lists a doubt.", "r²SCAN+rVV10": 3.17, "HSE06-D3(BJ)": 2.83, "rev-vdW-DF2": 2.44, "ωB97M-V": 3.23}, {"member": "2", "note": "[surface] + 2 HBr → [vacancy] + HfF₂Br₂ + 2 HF. Its own record lists a doubt.", "r²SCAN+rVV10": 3.36, "HSE06-D3(BJ)": 2.94, "rev-vdW-DF2": 2.67, "RPBE": 1.16, "ωB97M-V": 3.42}, {"member": "3", "note": "[surface] + 3 HBr → [vacancy] + HfFBr₃ + 3 HF. Its own record lists a doubt.", "r²SCAN+rVV10": 3.55, "HSE06-D3(BJ)": 3.04, "rev-vdW-DF2": 2.89, "RPBE": 1.4, "ωB97M-V": 3.62}, {"member": "4", "note": "[surface] + 4 HBr → [vacancy] + HfBr₄ + 4 HF. Its own record lists a doubt.", "r²SCAN+rVV10": 3.75, "HSE06-D3(BJ)": 3.13, "rev-vdW-DF2": 3.1, "RPBE": 1.64, "ωB97M-V": 3.82}]}, {"quantity": "the energy to take up the last ligand from another reagent, in eV", "methods_and_checks": ["A model of a step in thermal atomic layer etching. Materials and reagents are varied systematically, so this pair needn't be a known or workable etch. Each value is the energy of its equation's right side less the left, so a large positive one is a very unfavourable step. What isn't in square brackets is a gas. Each gas is the one written molecule, though some would condense or form dimers, as those of Al and Ga do strongly. Plane-wave PAW DFT, with no zero-point terms. Learned potentials proposed the structures, r²SCAN+rVV10 converged them, and any other method is a single point on those. RPBE has no dispersion term, so can put a state that dispersion binds, as it does a large adsorbed molecule, far too high. This sort missed our check against the temperatures at which chlorosilanes and TiCl₄ begin to etch fluoride powders, which tests only an order. Over 17 cases, the energy of an atom's whole removal from one flat face in r²SCAN+rVV10 put 28 of 38 like pairs (74%) in the measured order, where the mark was 75% and chance gives 50%. Those cases rest on seven slabs, and no other ligand or sort of surface was tested. With two or more ligands on the atom, one search alone can miss a far lower form. "], "members": [{"member": "1", "note": "[surface] + SiBr₄ → [Hf with 1 Br] + SiFBr₃. Its own record lists a doubt.", "HSE06-D3(BJ)": -0.34, "rev-vdW-DF2": -0.26, "RPBE": -0.08, "ωB97M-V": -0.37}, {"member": "2", "note": "[Hf with 1 Br] + SiBr₄ → [Hf with 2 Br] + SiFBr₃. Its own record lists a doubt.", "RPBE": 0.05, "ωB97M-V": -0.29}, {"member": "3", "note": "[Hf with 2 Br] + SiBr₄ → [Hf with 3 Br] + SiFBr₃. By a learned potential, the surface with 3 Br on its Hf atom and 3 F fewer is metastable by about 0.3 eV. Its own record lists a doubt.", "r²SCAN+rVV10": -0.09, "rev-vdW-DF2": -0.03, "RPBE": 0.17, "ωB97M-V": -0.09}, {"member": "4", "note": "[Hf with 3 Br] + SiBr₄ → [Hf with 4 Br] + SiFBr₃. By a learned potential, the surface with 4 Br on its Hf atom and 4 F fewer is metastable by about 0.7 eV. Its own record lists a doubt.", "r²SCAN+rVV10": 0.36, "HSE06-D3(BJ)": 0.31, "rev-vdW-DF2": 0.35, "RPBE": 0.5, "ωB97M-V": 0.34}]}, {"quantity": "the energy of the whole removal from this site by that reagent, in eV", "methods_and_checks": ["A model of a step in thermal atomic layer etching. Materials and reagents are varied systematically, so this pair needn't be a known or workable etch. Each value is the energy of its equation's right side less the left, so a large positive one is a very unfavourable step. What isn't in square brackets is a gas. Each gas is the one written molecule, though some would condense or form dimers, as those of Al and Ga do strongly. Plane-wave PAW DFT, with no zero-point terms. Learned potentials proposed the structures, r²SCAN+rVV10 converged them, and any other method is a single point on those. RPBE has no dispersion term, so can put a state that dispersion binds, as it does a large adsorbed molecule, far too high. This sort missed our check against the temperatures at which chlorosilanes and TiCl₄ begin to etch fluoride powders, which tests only an order. Over 17 cases, the energy of an atom's whole removal from one flat face in r²SCAN+rVV10 put 28 of 38 like pairs (74%) in the measured order, where the mark was 75% and chance gives 50%. Those cases rest on seven slabs, and no other ligand or sort of surface was tested. With two or more ligands on the atom, one search alone can miss a far lower form. "], "members": [{"member": "1", "note": "[surface] + SiBr₄ → [vacancy] + HfF₃Br + SiFBr₃. Its own record lists a doubt.", "r²SCAN+rVV10": 2.62, "HSE06-D3(BJ)": 2.43, "rev-vdW-DF2": 1.96, "ωB97M-V": 2.69}, {"member": "2", "note": "[surface] + 2 SiBr₄ → [vacancy] + HfF₂Br₂ + 2 SiFBr₃. Its own record lists a doubt.", "r²SCAN+rVV10": 2.26, "HSE06-D3(BJ)": 2.13, "rev-vdW-DF2": 1.71, "ωB97M-V": 2.35}, {"member": "3", "note": "[surface] + 3 SiBr₄ → [vacancy] + HfFBr₃ + 3 SiFBr₃. Its own record lists a doubt.", "r²SCAN+rVV10": 1.91, "HSE06-D3(BJ)": 1.83, "rev-vdW-DF2": 1.45, "RPBE": 0.03, "ωB97M-V": 2.02}, {"member": "4", "note": "[surface] + 4 SiBr₄ → [vacancy] + HfBr₄ + 4 SiFBr₃. Its own record lists a doubt.", "r²SCAN+rVV10": 1.56, "HSE06-D3(BJ)": 1.52, "rev-vdW-DF2": 1.18, "ωB97M-V": 1.68}]}]}